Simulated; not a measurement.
{"material": "amorphous SiO₂/largely crystalline HfO₂ with an oxide layer of V, at 3.6×10¹⁴ cations/cm²", "family": "thinner and thicker dipole layers between amorphous silica and largely crystalline hafnia", "design": {"dopant": "V", "codopant": null, "share": 50, "cations": 4}, "added_cations_1e14_per_cm2": {"V": 3.63}, "method": "Learned potentials made this structure. NEP89 quenched the two films, and PET-MAD relaxed them, and then, with every mass set to 25 u, melted the middle of the stack at 5000 K, held it at 3200 K for 4.5 ps, cooled it to 1400 K in 9 ps and then to 100 K, and relaxed it. r²SCAN at 500 eV (PAW, Γ point, dipole correction) then relaxed it for up to 12 steps, towards 0.12 eV/Å. Atoms tagged 0 stayed where the potentials put them, and those tagged 2 moved as one body. The undoped stacks' and crystalline oxides' values were calculated beforehand in the DFT code, with the same PAW files. A threshold shift is the vacuum step of a blank, which is the same stack with a layer of HfO₂, less this stack's. The blank's layer has as many cations as this one. What HSE06 adds to the blank is taken from a blank with eight. No cell was tested for whether bonds still join the silica to the hafnia.", "check_against_measurements": "At this dose the method failed its check. With La, Al and Y, mean shifts from the blank were 0.165 V off, where predicting no shift gives 0.166, though the three came out in the measured order. From the stack with no layer, which wasn't the check's zero, they were 0.05 V off. The measured values were interpolated or scaled from other doses, and the other elements and quantities are unchecked at this one. No measured shift was compared for V.", "limits": "There is no silicon channel, gate metal or fixed charge, and the layer was put at the interface by hand. The potentials have no explicit long-range electrostatics. PET-MAD's energies favour large dipoles more than r²SCAN's do, so it probably exaggerates differences between layers. The slab's free faces can set its gap. The melt's height is fixed by an assumed volume for each oxide, which the added thickness mostly repeats.", "note": "This is one small glass. Its step scatters from glass to glass by 0.6 to 1.2 V, depending on the layer, so only the mean of many is a prediction. A state's shares are as the DFT code divides it among the atoms, and another division would give other shares.", "zero_of_the_shifts": "The blank only adds HfO₂ to HfO₂, which should shift nothing, yet its vacuum step lies 0.21 ± 0.05 V from that of the stack with no layer, for an unknown cause. So the zero of these shifts is unsure by about that much, and those from the blank were mostly more negative than the measured ones. This layer's mean shift is negative from the blank and positive from the stack with no layer, so the calculation doesn't show which way it moves a threshold.", "threshold_shift_of_all_cells_V": {"mean": -0.183, "standard_error": 0.064, "cells": 127, "mean_from_the_stack_with_no_layer": 0.032}, "r2SCAN": {"vacuum_step_hafnia_less_silica_eV": -0.469, "slab_gap_eV": 2.27, "highest_filled_state_shares": {"O": 0.95, "Si": 0.0, "Hf": 0.04, "V": 0.0}, "lowest_empty_state_shares": {"O": 0.25, "Si": 0.0, "Hf": 0.02, "V": 0.72}, "threshold_shift_V": -0.781, "largest_force_left_eV_per_angstrom": 0.058, "dopants": {"V": {"effective_coordination_number": 3.57, "oxygen_bond_angstrom": 1.713, "share_of_its_oxygens_on_Si": 0.13, "share_of_its_oxygens_on_Hf": 0.53}}, "Si_O_Si_bridges": 45, "oxygens_on_one_Si": 6, "O_O_bonds": 0}, "structure_from_the_learned_potentials": {"cell_angstrom": [10.5, 10.5, 28.0], "elements": "O O Si O O O O O O Si Si Si Si O O Si O Si O O O Si Si O O Si O O Si O O O O Si O Si Si O O Si O O O O O O O O Si O O O Si O O O O Si Si Si Si O Si Si O O O O O Si O O Hf O O Hf O Hf Hf O O O Hf Hf O O Hf O Hf O Hf O O O Hf O Hf O O O O O Hf O O O O O O O O O O O O O O O O Hf O O Hf Hf O O O Hf O O Hf Hf O O O Hf O O Hf Hf O Hf Hf Hf O V V O O O O O O O V O O V", "tags": "11001001010010001110111011101010100111100110100101100101011000010011101021212121212121112222221211111221222211121111211111121122221122221221212211111111111111", "positions_angstrom": [[0.1, 2.394, 12.961], [4.525, 8.377, 9.78], [0.344, 5.976, 6.068], [9.718, 9.804, 5.257], [3.987, 2.85, 10.061], [4.152, 6.838, 7.755], [7.251, 0.693, 5.141], [8.866, 3.949, 10.987], [0.529, 8.757, 7.375], [6.517, 0.57, 11.151], [0.458, 9.596, 8.747], [3.5, 6.407, 6.328], [5.655, 5.698, 11.802], [6.832, 5.11, 6.618], [0.654, 3.058, 7.8], [5.507, 4.121, 6.487], [6.729, 0.028, 9.625], [9.621, 8.101, 10.975], [7.82, 5.485, 9.028], [6.113, 8.684, 7.761], [1.011, 2.4, 10.429], [5.289, 3.669, 9.577], [8.397, 5.442, 10.551], [4.323, 5.068, 5.871], [0.479, 8.182, 11.844], [1.585, 9.254, 11.408], [4.605, 2.346, 17.602], [5.189, 3.599, 7.995], [0.266, 2.073, 9.041], [5.562, 2.706, 5.615], [7.297, 5.86, 11.695], [8.28, 10.356, 7.344], [7.912, 1.329, 11.514], [6.818, 10.139, 8.028], [4.544, 0.043, 5.225], [1.174, 1.785, 11.945], [3.928, 1.728, 11.199], [3.788, 0.268, 10.501], [9.668, 9.076, 9.651], [5.759, 1.071, 5.778], [3.595, 9.379, 7.375], [5.25, 7.197, 12.207], [6.724, 2.978, 9.908], [9.48, 6.137, 6.998], [2.765, 2.052, 12.277], [8.721, 3.647, 7.348], [3.735, 7.748, 5.366], [1.682, 9.208, 9.764], [0.486, 8.895, 5.741], [9.178, 1.988, 9.349], [8.352, 8.497, 11.885], [1.92, 6.02, 6.546], [4.563, 8.34, 8.179], [8.523, 1.344, 14.453], [1.916, 9.595, 5.296], [5.179, 5.088, 10.382], [0.292, 7.362, 5.172], [4.284, 9.305, 11.048], [8.191, 2.571, 10.464], [8.717, 0.44, 5.873], [3.476, 9.358, 5.747], [0.119, 4.393, 5.589], [10.071, 3.192, 6.584], [9.642, 2.553, 14.302], [9.642, 1.796, 5.871], [0.574, 0.648, 8.371], [3.058, 8.855, 11.987], [1.0, 0.192, 11.845], [5.268, 8.956, 18.117], [8.234, 5.179, 7.485], [5.777, 9.672, 11.797], [5.866, 0.78, 7.374], [6.674, 5.858, 21.332], [5.438, 1.627, 11.783], [4.925, 6.971, 21.041], [8.522, 4.467, 18.768], [6.673, 4.485, 22.804], [8.588, 9.919, 18.544], [1.427, 3.194, 22.432], [6.86, 0.465, 19.224], [3.176, 4.485, 22.803], [1.582, 9.394, 14.355], [8.426, 8.444, 22.428], [0.365, 1.74, 17.392], [1.428, 9.699, 20.846], [0.095, 2.469, 15.588], [5.351, 4.518, 17.845], [10.0, 3.248, 18.487], [3.174, 5.858, 21.33], [3.175, 9.735, 22.804], [10.175, 0.611, 21.328], [10.175, 4.487, 22.805], [3.175, 2.044, 22.859], [6.675, 7.294, 22.857], [1.476, 9.382, 18.732], [1.427, 4.449, 20.849], [8.265, 5.606, 15.188], [10.236, 5.75, 19.204], [6.762, 9.57, 14.515], [3.187, 0.949, 15.41], [3.962, 8.797, 15.504], [8.423, 4.449, 20.85], [8.426, 3.194, 22.432], [7.658, 9.042, 16.909], [10.175, 2.046, 22.856], [3.174, 7.294, 22.855], [4.925, 1.723, 21.042], [10.175, 7.297, 22.856], [6.36, 5.849, 19.183], [3.922, 3.926, 15.581], [1.554, 8.175, 16.778], [8.424, 9.699, 20.844], [10.319, 0.448, 19.161], [1.959, 2.763, 17.961], [1.542, 0.076, 17.074], [3.134, 0.297, 19.237], [8.425, 6.974, 21.041], [1.225, 5.458, 17.02], [2.842, 7.992, 19.134], [5.814, 8.414, 16.161], [5.155, 6.585, 17.025], [3.502, 5.335, 18.932], [4.594, 7.238, 18.864], [6.675, 0.608, 21.332], [6.898, 3.456, 18.304], [10.068, 8.472, 18.451], [10.174, 9.737, 22.798], [1.426, 8.444, 22.428], [4.925, 9.696, 20.847], [1.427, 1.726, 21.041], [6.822, 8.201, 13.037], [1.493, 4.481, 18.659], [4.926, 4.447, 20.847], [6.676, 2.044, 22.858], [6.676, 9.735, 22.803], [4.926, 8.442, 22.431], [8.973, 0.646, 16.973], [8.425, 1.725, 21.041], [3.175, 0.608, 21.333], [10.429, 6.871, 17.097], [1.425, 6.974, 21.04], [4.99, 0.436, 18.564], [10.174, 5.859, 21.333], [4.926, 3.193, 22.43], [5.574, 2.263, 14.576], [4.552, 1.643, 15.938], [2.314, 9.413, 15.74], [5.432, 0.279, 16.495], [6.838, 6.996, 14.659], [8.835, 3.964, 14.238], [9.563, 6.526, 10.582], [8.571, 5.659, 17.147], [6.372, 4.535, 15.85], [5.295, 4.697, 13.041], [8.317, 10.33, 15.398], [9.487, 9.455, 14.855], [9.777, 6.784, 15.222], [5.274, 3.962, 14.662]]}, "structure_after_r2SCAN": {"cell_angstrom": [10.5, 10.5, 28.0], "elements": "O O Si O O O O O O Si Si Si Si O O Si O Si O O O Si Si O O Si O O Si O O O O Si O Si Si O O Si O O O O O O O O Si O O O Si O O O O Si Si Si Si O Si Si O O O O O Si O O Hf O O Hf O Hf Hf O O O Hf Hf O O Hf O Hf O Hf O O O Hf O Hf O O O O O Hf O O O O O O O O O O O O O O O O Hf O O Hf Hf O O O Hf O O Hf Hf O O O Hf O O Hf Hf O Hf Hf Hf O V V O O O O O O O V O O V", "tags": "11001001010010001110111011101010100111100110100101100101011000010011101021212121212121112222221211111221222211121111211111121122221122221221212211111111111111", "positions_angstrom": [[0.186, 2.363, 12.891], [4.557, 8.359, 9.776], [0.344, 5.976, 6.068], [9.718, 9.804, 5.257], [4.042, 2.844, 10.085], [4.152, 6.838, 7.755], [7.251, 0.693, 5.141], [8.847, 3.973, 11.018], [0.529, 8.757, 7.375], [6.576, 0.53, 11.157], [0.458, 9.596, 8.747], [3.5, 6.407, 6.328], [5.666, 5.669, 11.79], [6.832, 5.11, 6.618], [0.654, 3.058, 7.8], [5.507, 4.121, 6.487], [6.77, 0.015, 9.62], [9.668, 8.097, 10.955], [7.833, 5.49, 9.024], [6.113, 8.684, 7.761], [1.105, 2.395, 10.394], [5.324, 3.667, 9.574], [8.416, 5.462, 10.544], [4.323, 5.068, 5.871], [0.53, 8.165, 11.808], [1.639, 9.231, 11.374], [4.937, 2.178, 17.525], [5.189, 3.599, 7.995], [0.299, 2.076, 9.045], [5.562, 2.706, 5.615], [7.309, 5.942, 11.659], [8.28, 10.356, 7.344], [7.96, 1.315, 11.508], [6.818, 10.139, 8.028], [4.544, 0.043, 5.225], [1.269, 1.761, 11.9], [4.004, 1.703, 11.201], [3.862, 0.254, 10.481], [9.679, 9.073, 9.635], [5.759, 1.071, 5.778], [3.595, 9.379, 7.375], [5.224, 7.138, 12.247], [6.756, 2.966, 9.888], [9.48, 6.137, 6.998], [2.841, 2.019, 12.273], [8.721, 3.647, 7.348], [3.735, 7.748, 5.366], [1.706, 9.193, 9.726], [0.486, 8.895, 5.741], [9.219, 2.027, 9.374], [8.399, 8.515, 11.835], [1.92, 6.02, 6.546], [4.563, 8.34, 8.179], [8.757, 1.16, 14.422], [1.916, 9.595, 5.296], [5.224, 5.102, 10.343], [0.292, 7.362, 5.172], [4.346, 9.294, 11.044], [8.211, 2.579, 10.484], [8.717, 0.44, 5.873], [3.476, 9.358, 5.747], [0.119, 4.393, 5.589], [10.071, 3.192, 6.584], [9.82, 2.407, 14.284], [9.642, 1.796, 5.871], [0.574, 0.648, 8.371], [3.106, 8.833, 11.945], [1.069, 0.174, 11.789], [5.55, 8.772, 18.008], [8.234, 5.179, 7.485], [5.836, 9.63, 11.791], [5.866, 0.78, 7.374], [7.083, 5.442, 21.213], [5.505, 1.592, 11.788], [5.334, 6.555, 20.922], [8.885, 4.209, 18.642], [7.082, 4.068, 22.685], [8.969, 9.607, 18.41], [1.836, 2.778, 22.313], [7.247, 0.116, 19.106], [3.585, 4.069, 22.684], [1.834, 9.31, 14.249], [8.834, 8.028, 22.309], [0.694, 1.49, 17.273], [1.837, 9.283, 20.726], [0.346, 2.298, 15.51], [5.733, 4.295, 17.782], [10.324, 2.95, 18.358], [3.583, 5.442, 21.211], [3.584, 9.318, 22.685], [10.584, 0.195, 21.209], [10.584, 4.071, 22.686], [3.584, 1.628, 22.74], [7.084, 6.878, 22.738], [1.847, 9.111, 18.591], [1.836, 4.032, 20.729], [8.535, 5.49, 15.124], [10.648, 5.42, 19.088], [6.995, 9.423, 14.444], [3.537, 0.777, 15.284], [4.286, 8.645, 15.33], [8.832, 4.033, 20.73], [8.834, 2.778, 22.313], [7.967, 8.798, 16.787], [10.584, 1.63, 22.737], [3.583, 6.877, 22.736], [5.334, 1.306, 20.923], [10.584, 6.881, 22.737], [6.805, 5.532, 19.079], [4.174, 3.717, 15.51], [1.916, 7.939, 16.597], [8.832, 9.282, 20.725], [10.712, 0.125, 19.036], [2.304, 2.486, 17.824], [1.923, -0.159, 16.949], [3.534, -0.024, 19.113], [8.834, 6.557, 20.922], [1.652, 5.195, 16.897], [3.175, 7.686, 18.966], [6.09, 8.228, 16.092], [5.502, 6.397, 16.997], [3.889, 5.063, 18.89], [4.966, 7.054, 18.823], [7.084, 0.192, 21.212], [7.298, 3.186, 18.086], [10.446, 8.17, 18.292], [10.583, 9.321, 22.679], [1.835, 8.028, 22.309], [5.334, 9.28, 20.728], [1.836, 1.309, 20.922], [6.898, 8.078, 12.971], [1.892, 4.207, 18.539], [5.335, 4.03, 20.727], [7.085, 1.628, 22.739], [7.085, 9.319, 22.684], [5.334, 8.025, 22.311], [9.363, 0.326, 16.846], [8.834, 1.309, 20.921], [3.584, 0.192, 21.213], [10.835, 6.589, 16.942], [1.834, 6.558, 20.92], [5.373, 0.282, 18.46], [10.583, 5.443, 21.213], [5.335, 2.777, 22.311], [5.876, 2.14, 14.487], [4.878, 1.482, 15.846], [2.628, 9.228, 15.602], [5.789, 0.127, 16.408], [7.093, 6.856, 14.563], [8.989, 3.799, 14.242], [9.602, 6.522, 10.56], [8.943, 5.465, 17.051], [6.626, 4.411, 15.758], [5.409, 4.578, 12.966], [8.591, 10.099, 15.29], [9.702, 9.215, 14.642], [10.132, 6.547, 15.089], [5.511, 3.83, 14.588]]}, "run_times": ["melt and quench of 2 cells with the learned potential PET-MAD, 64 runs (158 atoms): 4,164 to 5,514 s each on 4 vCPUs (AMD EPYC).", "r²SCAN relaxation, 128 runs (158 atoms): 107 to 878 s each on 16 vCPUs (AMD EPYC, Intel Xeon).", "HSE06 single point, 4 runs (158 atoms): 490 to 1,251 s each on 16 vCPUs (AMD EPYC, Intel Xeon)."]}